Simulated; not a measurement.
{"formula": "NiWO4", "space_group": "P2/c", "property": "a magnetic insulator's quasiparticle gap, and each spin's band edges", "method": {"name": "spin-polarised G₀W₀, starting from the crystal as relaxed in r²SCAN+U (U = 2.4 eV on Ni and 3 eV on W)", "program": "VASP 6.6.1; our DFT code", "settings": {"start": "HSE06"}, "as_run": ["G₀W₀ from HSE06, by VASP, on its structure and magnetic order from r²SCAN+U, with the screening's full dependence on frequency and without spin–orbit coupling or phonons. The d orbitals of Ni are filled as in the ground state, but neither HSE06 nor G₀W₀ has a U.", "The shifts are those of like states in self-consistent r²SCAN+U, at the edges' k-points and others near them in energy. That run has a U of 4 eV, starts from the collinear filling of the d orbitals, and tries no other."], "by_quantity": ["band gap, least direct gap: G₀W₀ from HSE06", "band gap: G₀W₀ from HSE06 with spin–orbit coupling"], "spin_orbit_shift_from": {"band gap": "r²SCAN+U"}, "in_general": "One step of many-body perturbation theory corrects each spin's band edges, in the ground state's magnetic order. Multiplets and phonons are left out, as is spin–orbit coupling unless named. Against 15 magnets' measured, mostly optical gaps, G₀W₀ from r²SCAN missed by 0.35 eV on average. From HSE06 it was near for Mn²⁺, and otherwise 0.8–1.8 eV too wide. In one more, nearly gapless in r²SCAN, both were far too narrow. VASP calculates every self-energy. Our own scripts extrapolate its results in mesh and basis, carry the basis's effect from state to state by a fit, interpolate between k-points, and add spin–orbit shifts from r²SCAN+U, or else PBEsol+U.", "caveats": ["In tests on several magnets, a second GW code with other pseudopotentials gave gaps up to 0.6 eV wider or narrower, which the stated numerical error doesn't cover."]}, "notes": ["G₀W₀ from HSE06, by VASP, on its structure and magnetic order from r²SCAN+U, with the screening's full dependence on frequency and without spin–orbit coupling or phonons. The d orbitals of Ni are filled as in the ground state, but neither HSE06 nor G₀W₀ has a U."], "caution": "Some of these results are doubtful; see the notes after them.", "values": {"band_gap_by_G₀W₀_from_HSE06_in_eV": 4.6, "least_direct_gap_within_one_spin_by_G₀W₀_from_HSE06_in_eV": 4.68, "splitting_of_the_conduction_edge_between_the_spins_by_G₀W₀_from_HSE06_in_eV": 0, "splitting_of_the_valence_edge_between_the_spins_by_G₀W₀_from_HSE06_in_eV": 0, "edges_in_opposite_spins_by_G₀W₀_from_HSE06": false, "band_gap_of_the_HSE06_run_from_which_G₀W₀_starts_in_eV": 3.98, "margin_from_the_conduction_edge_up_to_the_lowest_empty_d_level_by_G₀W₀_from_HSE06_in_eV": 0, "band_gap_by_G₀W₀_from_HSE06_with_spin–orbit_coupling_in_eV": 4.56, "splitting_of_the_conduction_edge_between_the_spins_by_G₀W₀_from_HSE06_with_spin–orbit_coupling_in_eV": 0, "margin_from_the_conduction_edge_up_to_the_lowest_empty_d_level_by_G₀W₀_from_HSE06_with_spin–orbit_coupling_in_eV": 0}, "structure": {"cell": {"a": 4.611, "b": 5.674, "c": 4.918, "beta": 89.97}, "sites": [["Ni", "2e", 0, 0.1581, 0.25], ["W", "2f", 0.5, 0.6799, 0.25], ["O", "4g", 0.2421, 0.1227, 0.5967], ["O", "4g", 0.2809, 0.392, 0.068]], "relaxed_in": "r²SCAN+U (U = 2.4 eV on Ni and 3 eV on W)", "starting_structure": "a measured one from the Crystallography Open Database"}, "notes_on_the_results": {"notes": ["Band gap by G₀W₀: 4.60 eV, indirect. The least direct gap is 4.68 eV. That is in the zone of the magnetic cell, which is twice as large as the crystal's primitive cell and folds its bands.", "By their charge within the atoms' spheres, the states at the top are 54% O p and 32% Ni d, and those at the bottom 48% W d and 28% Ni d. In these runs HSE06's own gap is 3.98 eV, and these two states lie 4.04 eV apart in it. The electrons' permittivity ε∞, in the RPA on HSE06's orbitals, is 4.3 on the finest mesh. The quasiparticles' weights Z are 0.76 at the top and 0.79 at the bottom.", "Convergence: meshes of 8 and 12 k-points, with the screening and the empty bands cut off at 100 eV, put the two edge states 4.73 eV apart. Extrapolating the mesh changes that by 0.00 eV, and extrapolating the basis by −0.12 eV. These steps are numerical, and only their sum is G₀W₀'s gap. The basis's effect was found by G₀W₀ from r²SCAN+U on a coarse mesh, in the chemical cell with parallel spins, with cutoffs of up to 400 eV, and carried to these states by a fit on their orbitals. The gap's numerical error is about ±0.17 eV, mostly from the basis.", "With spin–orbit coupling and the spins along c, the gap is 4.56 eV. The shifts are those of like states in self-consistent r²SCAN+U, at the edges' k-points and others near them in energy. That run has a U of 4 eV, starts from the collinear filling of the d orbitals, and tries no other."], "on_the_method": {"caveats": ["Its least direct gap is in the zone of its magnetic cell, which is larger than the crystal's primitive cell and folds its bands, so an indirect gap can appear direct.", "The gap's numerical error is about ±0.17 eV, mostly from the basis."], "uncertainty_of_the_calculation": {"band gap": "0.17 eV"}}}, "run_times": {"this_calculation": ["Our DFT code, r²SCAN+U single point with band energies (24 atoms, 150 k-points, bands at 4 k-points, spin-polarised): 20 s on 16 vCPUs (AMD EPYC)."]}}